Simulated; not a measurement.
{"formula": "Ba6IrPt2Au", "space_group": "R3", "property": "orbital make-up of the electronic states", "method": {"name": "r²SCAN, with Löwdin's projections of the states", "program": "our DFT code", "known_error": "In our tests on 61 crystals, our DFT code and VASP agreed within 0.05 eV on a centre and 1 point on a share nine times in ten, but another choice of orbitals often changes a share by 10 to 60% of itself, and typically moves a centre by 0.1 eV, or by 0.3 for an early metal's d and 0.7 for a metal's p."}, "notes": ["Our DFT code projects the states on free atoms' orbitals, made orthogonal by Löwdin's method, and our own script averages over energy, so counts and shares are approximate.", "The values leave out spin–orbit coupling."], "caution": "The crystal's structure or ground state is in some doubt; see the notes after the results.", "structure": {"cell": {"a": 7.836, "c": 22.261}, "sites": [["Ba", "9b", 0.0011, 0.3394, 0], ["Ba", "9b", 0.0162, 0.7033, 0.1737], ["Ir", "3a", 0, 0, 0.2597], ["Pt", "3a", 0, 0, 0.0787], ["Pt", "3a", 0, 0, 0.585], ["Au", "3a", 0, 0, 0.7614]], "relaxed_in": "r²SCAN", "starting_structure": "a calculated one from the Alexandria database"}, "values": {"filled_shells": null, "shares_at_the_fermi_level_percent": null}, "ground_state": {"method": "r²SCAN", "program": "our DFT code", "energy_above_hull_meV_per_atom": 83, "magnetic_order": "ferromagnetic", "kind_of_order_is_decided_in_this_method": false}, "notes_on_the_results": {"notes": ["A run for this analysis departs from the ground state's: a moment differs by 0.41 μB. So one of the two isn't converged, or they are in different states. For that reason its figures, which follow, don't count as the crystal's values. Filled states per atom, of the shells that this analysis covers, with their centre, and in brackets their mean energies around the 10% and the 90% mark: Ba 5p, 6.0 electrons at −13.85 eV (−14.09 to −13.67); Ir 5d, 8.9 electrons at −1.60 eV (−1.91 to −1.42); Pt 5d, 9.6 electrons at −2.63 eV (−2.87 to −2.30); Au 5d, 9.9 electrons at −4.54 eV (−4.57 to −4.52). Energies are from the Fermi level, and states are counted down to −12 eV, or −17 for Ba 5p. A shell may have gaps between its marks, and a little weight in a distant band can pull either one far out.", "A run for this analysis departs from the ground state's: a moment differs by 0.41 μB. So one of the two isn't converged, or they are in different states. For that reason its figures, which follow, don't count as the crystal's values. States at the Fermi level, per eV and per atom of each element: Ba 5d 0.520, Ir 5d 0.156, Pt 5d 0.063 and Au 5d 0.021. So the states there are 56% Ba 5d, 3% Ir 5d, 2% Pt 5d and 38% in other orbitals. The d shell of Ba is wide enough to take in part of its neighbours' states, so its share can be too high. All the states, of both spins, per eV and atom: 0.553 at the Fermi level. Below it they average 0.675 over 0.3 eV and 0.508 over 1.5 eV, and above it 0.588 and 0.821. Within 1.5 eV of the Fermi level, and averaged over about 0.1 eV, that density is highest (2.17) at −1.45 eV, and stays above half of that from −1.83 to −1.38 eV, which reaches beyond those 1.5 eV. Unaveraged, it is under 0.002, as in a gap or a very light band, from about −1.37 to −0.72 eV.", "The remaining notes are on the crystal's structure and ground state.", "The magnetic order is undecided, since no order with opposed spins was tried. DFT often gives a metal weak moments that the real one lacks, so this one's may not be real."]}, "run_times": {"this_property": ["Our DFT code, r²SCAN single point with density of states, 4 runs (10 atoms, 10×10×10 k-mesh for the density of states, spin-polarised): from 3.3 min (6×6×6 k-mesh) to 9.2 min (9×9×9 k-mesh) on 16 vCPUs, summing to 27 min.", "Of these, the runs added for the analysis of the shells (methods run: r²SCAN) used 3.3 vCPU-hours.", "Of these, the runs added for the analysis of the Fermi level (methods run: r²SCAN) used 3.9 vCPU-hours.", "A calculation may also rest on runs that weren't added for it."]}}